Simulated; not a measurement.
{"formula": "Zn2Te3O8", "space_group": "C2/c", "property": "relaxed structure and ground state", "method": {"name": "PBE0", "program": "dft", "in_general": "The crystal is relaxed with density functional theory in a plane-wave PAW code, using PBE0, a hybrid functional with a quarter of exact exchange, with spin. DFT starts from a learned potential's guess (PET-MAD or PET-OMat) where that lies near the starting structure, and from the starting structure too where the guess goes far. A few collinear magnetic orders are tried wherever a moment survives, and the relaxation keeps the starting symmetry unless such an order lowers it. All this is at 0 K, for perfectly ordered crystals, without zero-point energy, spin–orbit coupling, a Hubbard U or long-range dispersion forces. Here r²SCAN relaxes each crystal first and searches its magnetic orders. PBE0 then relaxes it again on a coarser k-mesh, and its energy is corrected to the usual mesh by the change that r²SCAN shows between the two. In HSE06, where we tested it, that leaves an error of about 2 meV per atom in an insulator, and up to 20 in a metal. Where both functionals give a crystal no moments and a gap of over 0.15 eV, and r²SCAN shows that the coarser mesh displaces its structure, that is corrected in the same way."}, "structure": {"cell": {"a": 12.84, "b": 5.208, "c": 11.939, "beta": 99.9}, "sites": [["Zn", "8f", 0.2248, 0.229, 0.3394], ["Te", "4e", 0, 0.8844, 0.25], ["Te", "8f", 0.139, 0.2066, 0.0547], ["O", "8f", 0.0809, 0.1036, 0.3538], ["O", "8f", 0.1131, 0.0867, 0.6447], ["O", "8f", 0.1976, 0.3985, 0.1834], ["O", "8f", 0.2365, 0.5214, 0.4593]], "relaxed_in": "PBE0", "starting_structure": "a measured one from the Crystallography Open Database", "before_relaxation": {"space_group": "C2/c", "cell": {"a": 12.71, "b": 5.21, "c": 11.82, "beta": 100}, "sites": [["Zn", "8f", 0.228, 0.2112, 0.3455], ["Te", "4e", 0, 0.8615, 0.25], ["Te", "8f", 0.1368, 0.196, 0.0544], ["O", "8f", 0.0788, 0.072, 0.356], ["O", "8f", 0.112, 0.12, 0.638], ["O", "8f", 0.197, 0.376, 0.1883], ["O", "8f", 0.239, 0.5, 0.465]]}}, "values": {"volume_Å3_per_atom": 15.12, "density_g_per_cm3": 5.42, "formation_energy_eV_per_atom": -1.179, "band_gap_eV": 5.57, "least_direct_gap_eV": 5.57, "magnetic_order": "none"}, "measured": ["Measured at an unlisted temperature: a = 12.710 Å, b = 5.210 Å, c = 11.820 Å and β = 100.00° (Naturwissenschaften 53, 273, 1966; COD 1528555). The relaxed volume is 2.0% larger. In the measured cell, the relaxed fractional coordinates put every atom within 0.19 Å of its measured place."], "notes_on_the_results": {"notes": ["Relaxed Zn₂Te₃O₈: space group C2/c, 26 atoms in the primitive cell, 15.12 Å³ per atom, 5.42 g/cm³", "Neighbours: Zn has 6 O (5 at 2.00 to 2.27 and 1 at 2.70 Å) [1 more O at 3.00 Å]. Te1 has 4 O (2 at 1.86 and 2 at 2.08 Å). Te2 has 4 O (3 at 1.88 to 1.93 and 1 at 2.32 Å). O1 has 1 Te at 1.86 Å and 1 Zn at 2.00 Å (Te–O–Zn 124°). O2 has 2 Te at 1.93 and 2.08 Å and 1 Zn at 2.27 Å. O3 has 1 Te at 1.88 Å and 2 Zn at 2.03 and 2.04 Å. O4 has 2 Te at 1.90 and 2.32 Å and 2 Zn at 2.08 and 2.70 Å. The shortest Zn–Zn distance is 3.50 Å.", "The strongest bonds, judged by their lengths, form a three-dimensional network, which would be layers without the Te–O bonds of 2.32 Å or more.", "Formation energy: −1.179 eV per atom, from hcp Zn (space group P6_3/mmc), trigonal Te (space group P3_121) and O₂ molecules.", "Magnetism: no moments.", "r²SCAN had relaxed the crystal to 14.79 Å³ per atom.", "Band gap (PBE0): 5.57 eV, direct, at the zone-boundary point k = (0.5, 0.5, −0.5). On this structure r²SCAN's gap is 3.99 eV, from a point near k = (0, 0.54, 0) to the zone-boundary point k = (0.5, 0.5, −0.5), and its least direct gap is 4.00 eV. Here k is in the reciprocal axes of the conventional cell."]}, "run_times": {"this_calculation": ["r²SCAN single point, 3 runs (26 atoms): from 7 s (9 k-points) to 49 s (98 k-points) on 4 vCPUs, summing to 74 s.", "r²SCAN single point (26 atoms, 98 k-points): 7 s on 16 vCPUs (AMD EPYC).", "r²SCAN relaxation (26 atoms, 24 k-points, 9 steps): 37 s on 4 vCPUs (Intel Xeon 6975P-C).", "PBE0 relaxation (26 atoms, 9 k-points, 8 steps): 50 s on 16 vCPUs (AMD EPYC).", "r²SCAN single point with band energies, 3 runs (26 atoms, 24 k-points): from 7 s (bands at 15 k-points) to 14 s (bands at 46 k-points) on 16 vCPUs (AMD EPYC), summing to 31 s.", "PBE0 single point with band energies (26 atoms, 15 k-points, bands at 3 k-points): 34 s on 16 vCPUs (Intel Xeon).", "Together these used 40 vCPU-minutes."]}}